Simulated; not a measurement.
{"formula": "Ba2OSe", "space_group": "P4/nmm", "property": "Bader charges", "method": {"name": "r²SCAN+rVV10, with Bader's analysis of the density", "program": "our DFT code", "known_error": "In our tests on over 100 crystals, our DFT code's and VASP's mean charges of an element differed by 0.01 e in the median, and by about 0.3 e at most, in perchlorates, where our DFT code's match a calculation with all the electrons."}, "notes": ["A Bader charge is not an oxidation state: in a salt it's usually smaller, and in an alloy it also counts how the atoms share the space.", "Our own script averages the atoms' charges, and gives any maximum of the density on a bond between two like atoms of a non-metal or metalloid to those atoms.", "The remaining notes are on the crystal's structure and ground state.", "The gap in r²SCAN+rVV10 is typically 20 to 30% too narrow, by our tests."], "structure": {"origin_choice": 2, "cell": {"a": 4.903, "c": 9.677}, "sites": [["Ba", "2a", 0.75, 0.25, 0], ["Ba", "2c", 0.25, 0.25, 0.3445], ["O", "2c", 0.25, 0.25, 0.0948], ["Se", "2c", 0.25, 0.25, 0.6996]], "relaxed_in": "r²SCAN+rVV10", "starting_structure": "a calculated one from the Alexandria database"}, "values": {"mean_charges_e": {"Ba": 1.46, "O": -1.45, "Se": -1.46}, "mean_basin_volumes_Å3": {"Ba": 27.2, "O": 15.6, "Se": 46.2}}, "ground_state": {"method": "r²SCAN+rVV10", "program": "our DFT code", "energy_above_hull_meV_per_atom": 29, "magnetic_order": "none"}, "run_times": {"this_property": ["Our DFT code, r²SCAN+rVV10 single point with Bader charges (8 atoms, 192 k-points): 12 s on 4 vCPUs (AMD EPYC)."]}}